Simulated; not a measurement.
{"formula": "VO(AsO4)", "space_group": "Pnma", "property": "Bader charges", "method": {"name": "r²SCAN, with Bader's analysis of the density", "program": "our DFT code", "known_error": "In our tests on over 100 crystals, our DFT code's and VASP's mean charges of an element differed by 0.01 e in the median, and by about 0.3 e at most, in perchlorates, where our DFT code's match a calculation with all the electrons."}, "notes": ["Sites are numbered by element in the order of the structure's list, and are given only where an element's atoms differ by 0.05 e or more.", "A Bader charge is not an oxidation state: in a salt it's usually smaller, and in an alloy it also counts how the atoms share the space.", "Our own script averages the atoms' charges, and gives any maximum of the density on a bond between two like atoms of a non-metal or metalloid to those atoms.", "The remaining notes are on the crystal's structure and ground state.", "In our tests on thirteen oxides of pentavalent V, the gap in r²SCAN was from 13% narrower than the measured one to 30% wider, and more often wider."], "structure": {"cell": {"a": 7.816, "b": 6.336, "c": 7.323}, "sites": [["V", "4c", 0.1714, 0.25, 0.2366], ["As", "4c", 0.3806, 0.25, 0.6187], ["O", "4c", 0.0632, 0.25, 0.0027], ["O", "4c", 0.2018, 0.25, 0.4874], ["O", "4c", 0.3625, 0.25, 0.1695], ["O", "8d", 0.1204, 0.54, 0.2575]], "relaxed_in": "r²SCAN", "starting_structure": "a calculated one from the Materials Cloud three-dimensional crystals database, as copied in the data set Massive Atomic Diversity"}, "values": {"mean_charges_e": {"V": 2.36, "As": 2.9, "O": -1.05}, "charges_of_unlike_sites_e": {"O1": -1.17, "O2": -1.1, "O3": -0.71, "O4": -1.14}, "mean_basin_volumes_Å3": {"V": 6.6, "As": 7.6, "O": 15.3}}, "ground_state": {"method": "r²SCAN", "program": "our DFT code", "energy_above_hull_meV_per_atom": 0, "magnetic_order": "none"}, "run_times": {"this_property": ["Our DFT code, r²SCAN single point with Bader charges (28 atoms, 120 k-points): 16 s on 16 vCPUs (AMD EPYC)."]}}